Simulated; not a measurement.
{"property": "binding of a point defect to a dislocation", "host": "GaN", "host_structure": "wurtzite", "dislocation": "threading mixed (a+c) dislocation", "burgers_vector": "1/3⟨11-23⟩, 6.08 Å long", "line": "[0001]", "glide_plane": "{1-100}", "form": "a bonding from a further search, split or spread over 8 Å", "defect": "interstitial Li", "series": ["Interstitials at the threading mixed (a+c) dislocation in GaN, by defect", "Interstitial Li at the dislocations of GaN, by dislocation"], "definition": "The defect's energy in the perfect crystal less that at its best place found at the core, each over the same cell without it, so that a positive value means attraction. The defect is defined by the atoms added and removed, and may take any shape. The main value has the Fermi level at the middle of each method's own gap, and on each side the charge that HSE06 makes stable there, among those found. The cores' own bands keep their filling.", "cell": "A periodic cell of 672 atoms, 10.4 Å long along the line, has two straight dislocations of opposite sign. Each lies 17 Å from the nearest other, and the cell was strained to cancel its mean stress, except along the line. One dislocation takes the defect.", "method": "Plane-wave PAW DFT in our DFT code, at 0 K, with no vibrations or spin–orbit coupling. Every run has a cutoff of 330 eV (the middle of its fade, and below the program's default for many elements) and Gaussian smearing of 0.01 eV. r²SCAN relaxed the structures, at its own lattice. The values in HSE06 and a dielectric-dependent r²SCAN hybrid (18.4% exact exchange, which is 1/ε∞ in r²SCAN) are single points on those. Each supercell's energy follows our DFT code's search for lower electronic states, magnetic ones included. The reference is a perfect supercell of 672 atoms with the same length along the line. Forces are under 0.02 eV/Å, at the k-point (¼, ¼, ¼). Charged cells have Kumagai and Oba's correction, with r²SCAN's static permittivity (a mean of 9.9), and the two cells are aligned by the potential at the atoms farthest from the cores. A charge counts only where our own test finds its carriers bound to the defect, and not spread through the cell or along a core. A carrier that only a hybrid's own relaxation would trap is missed.", "search": "At the core the learned potential PET-MAD made 96 relaxations, from unlike hollows and other places and from random leaps. At each charge of the main search another learned potential relaxed 76 starts. In 112 more in all, the interstitial had changed places with a near atom. DFT relaxed 17 structures: the lowest of those, and at other charges its own lowest and some with a bond opened. The perfect crystal was searched likewise, with 2 in DFT.", "known_errors": "This kind of calculation missed its small check against measurements. In Si, r²SCAN binds neutral O 44% and neutral B 90% more strongly than measured, and neutral Au 53% more weakly, though measurements average over sites. A weaker check of sites, mostly against images of nitride alloys, passed with 9 of 10: in eight cases in GaN, AlN and diamond (four from one experiment) r²SCAN puts the solute on the observed side of the core, as its size alone would, and in GaN it picks the dislocation that gathers more Al, but not the one that gathers more Mg. Binding energies in other hosts, and the charge levels, are unchecked. In 15 repeats, a cell with 1.8 times the atoms changed r²SCAN's binding by 0.025 eV (3%) on average, and by up to 0.08 eV (20%) for a charged dopant in GaAs. In 5, a longer line changed it by 0.016 eV (1%) on average. In 29 random cases, two searches from different seeds, one twice as wide and neither with exchanges of atoms, gave main values within 0.05 eV in 25. For a vacancy and an interstitial in SiC they differed by 0.6 and 0.7 eV (19 and 66%). In 6 cases the energy at some charge differed by over 0.1 eV, so the other charges and the levels are less sure. On 67 bindings in 14 semiconductors, r²SCAN in VASP differed by 0.024 eV (2%) on average, and at most by 0.18 eV (43%), for Cu in InP. That leaves out five in which VASP ended in another spin state, and those in which it gave no value. In 58 tests of r²SCAN, PBEsol and RPBE on small cells, these settings gave forces within 0.5% of those at 600 eV with the default cores.", "charge": {"at_the_core": 1, "in_the_perfect_crystal": 1}, "binding_energy_eV": {"dielectric-dependent r²SCAN hybrid": 1.94}, "charge_levels": {"about": "Transitions between the charges that count, in eV above the perfect crystal's valence edge, so with no shallow, hydrogen-like ones. HSE06 has only the charges that r²SCAN makes stable, or nearly so, in or near its gap, at the core or in the crystal. The core's are given only within the window in which the clean core stays neutral, as judged by the clean array's bands and by opening or forming a bond to trap two carriers, with like trials of one.", "r²SCAN": {"crystal's_gap": 2.37, "in_the_perfect_crystal": "none found", "at_the_core": {"+1/−1": 1.53}}, "HSE06": {"crystal's_gap": 3.21, "in_the_perfect_crystal": "none found", "at_the_core": {"+1/−1": 2.11}}}, "structures_in_r²SCAN": {"about": "Of the main states. Atoms are given in Å from the guest, with z along the line, and at the core y normal to {1-100}. The crystal's nearest neighbours are 1.95 Å apart. An interstitial's clean site is the six nearest atoms of the clean cell. A Löwdin charge depends on its basis, and suits only a comparison of the two places.", "clean_core": {"period_ang": 5.18, "in_5.18_ang_of_line": {"rings_of_3_4_5_or_7_atoms": {"4": 2}, "atoms_without_their_four_usual_neighbours": {"Ga bonded to 3 N": 2, "N bonded to 3 Ga": 2}}, "shortest_and_longest_bonds_ang": {"Ga–N": [1.84, 2.31]}, "least_and_greatest_bond_angle_deg": [81, 143]}, "at_the_core": {"ang_from_the_core's_middle": 2.5, "side": "away from the extra half-plane (stretched)", "clean_site's_Voronoi_volume_percent_over_the_crystal's": 11.0, "electron's_potential_energy_at_the_clean_site_over_the_far_atoms'_eV": -0.12, "nearest_atoms": "3 N at 1.86–2.04 Å", "host_atoms_that_moved_over_0.3_bonds": 4, "Lowdin_charge_e": 0.8, "moment_added_to_the_cell_muB": 0.0, "charge_correction_eV": 0.04, "atoms": ["Li 0.00 0.00 0.00", "N -1.77 -0.44 0.38", "N 0.88 -1.46 -0.93", "N -0.42 1.99 -0.12", "Ga -2.02 -0.24 -1.46", "Ga -1.94 1.41 0.85", "Ga 2.49 -0.58 -0.06", "Ga 1.25 2.44 0.50", "N 2.69 1.33 -0.33", "Ga 0.99 -1.69 2.33", "N 2.43 -0.54 1.91", "Ga -0.54 2.43 -1.94", "Ga 0.92 -1.59 -2.79", "Ga 0.52 -3.31 -0.50", "N -2.04 1.41 -2.44"]}, "in_the_perfect_crystal": {"nearest_atoms": "3 N + 6 Ga at 1.95–2.40 Å", "host_atoms_that_moved_over_0.3_bonds": 0, "Lowdin_charge_e": 0.83, "moment_added_to_the_cell_muB": 0.0, "charge_correction_eV": 0.06, "atoms": ["Li 0.00 0.00 0.00", "N 1.56 0.90 0.73", "N -1.56 0.90 0.73", "N 0.00 -1.80 0.73", "Ga 1.68 0.97 -1.28", "Ga -1.68 0.97 -1.28", "Ga 0.00 -1.94 -1.28", "Ga 0.00 1.92 1.44", "Ga 1.66 -0.96 1.44", "Ga -1.66 -0.96 1.44", "N 1.58 -0.91 -1.83", "N 0.00 1.82 -1.83", "N -1.58 -0.91 -1.83"]}}, "run_times": ["r²SCAN relaxation of the host alone in the dipole's cell, with a search for lower electronic states, in our DFT code (672 atoms): 1,044 s on 32 vCPUs (AMD EPYC).", "a search of a defect's sites and shapes, with the learned potential PET-MAD, 2 runs (672 atoms): 208 to 671 s each on 16 vCPUs (AMD EPYC).", "r²SCAN relaxation of the defect in the dipole's cell, with a search for lower electronic states, in our DFT code, 13 runs (673 atoms): 850 to 2,534 s each on 32 vCPUs (AMD EPYC, Intel Xeon).", "relaxations with a learned potential, and not DFT, 12 runs (673 atoms): 6 to 41 s each on one shared H100.", "r²SCAN relaxation of the defect in the dipole's cell, with a search for lower electronic states, in our DFT code, 4 runs (673 atoms): 46 to 120 s each on one H100.", "r²SCAN relaxation of the host after the guest has left, in the dipole's cell, with a search for lower electronic states, in our DFT code, 2 runs (672 atoms): 1,127 to 1,754 s each on 32 vCPUs (AMD EPYC).", "r²SCAN relaxation of the host after the guest has left, in the dipole's cell, with a search for lower electronic states, in our DFT code, 3 runs (672 atoms): 43 to 46 s each on one H100.", "HSE06 single point of the defect in the dipole's cell, with a search for lower electronic states, in our DFT code, 2 runs (673 atoms): 87 s each on one H100.", "HSE06 single point of the host alone in the dipole's cell, with a search for lower electronic states, in our DFT code (672 atoms): 86 s on one H100.", "r²SCAN relaxation of carriers that the clean core traps, in the dipole's cell, with a search for lower electronic states, in our DFT code, 10 runs (672 atoms): 954 to 6,471 s each on 32 vCPUs (AMD EPYC, Intel Xeon).", "HSE06 single point of carriers that the clean core traps, in the dipole's cell, with a search for lower electronic states, in our DFT code, which lacked memory, which ended unfinished: 1,293 s on 60 vCPUs (Intel Xeon).", "HSE06 single point of carriers that the clean core traps, in the dipole's cell, with a search for lower electronic states, in our DFT code (672 atoms): 4,823 s on 32 vCPUs (Intel Xeon).", "dielectric-dependent r²SCAN hybrid single point of the defect in the dipole's cell, with a search for lower electronic states, in our DFT code (673 atoms): 111 s on one H100.", "dielectric-dependent r²SCAN hybrid single point of the host alone in the dipole's cell, with a search for lower electronic states, in our DFT code (672 atoms): 103 s on one H200.", "r²SCAN relaxation of the host alone in the perfect supercell, with a search for lower electronic states, in our DFT code (672 atoms): 531 s on 32 vCPUs (AMD EPYC).", "r²SCAN relaxation of the defect in the perfect supercell, with a search for lower electronic states, in our DFT code, 2 runs (673 atoms): 898 to 1,296 s each on 32 vCPUs (AMD EPYC).", "HSE06 single point of the defect in the perfect supercell, with a search for lower electronic states, in our DFT code (673 atoms): 83 s on one H100.", "HSE06 single point of the host alone in the perfect supercell, with a search for lower electronic states, in our DFT code (672 atoms): 81 s on one H100.", "dielectric-dependent r²SCAN hybrid single point of the defect in the perfect supercell, with a search for lower electronic states, in our DFT code (673 atoms): 112 s on one H100.", "dielectric-dependent r²SCAN hybrid single point of the host alone in the perfect supercell, with a search for lower electronic states, in our DFT code (672 atoms): 99 s on one H200."]}